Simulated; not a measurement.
{"formula": "Co3(PO4)2", "space_group": "P2_1/c", "property": "phonon spectrum", "method": {"name": "harmonic phonons by finite displacements in r²SCAN+U", "program": "The DFT code for the forces and phonopy 4.13 for the interpolation, with our own scripts for the force constants and sums", "known_error": "In our tests of r²SCAN on magnetic insulators, mostly with a U, the highest optical frequency at Γ, without any longitudinal shift, was typically 1% from the measured one and at worst 35% (17 crystals), and the entropy, which lacks the spins' part, up to 22% too low (4)."}, "notes": ["The force constants are from frozen waves at 12 distinct wavevectors, on a superlattice that is at least 15 Å across.", "The LO–TO splitting is from Born charges and ε∞ found by perturbation theory with PBEsol+U, on the crystal as relaxed in PBEsol+U, with a U of 3.32 eV on Co, so the longitudinal modes and the highest frequency are less sure than the rest.", "The optical frequencies at Γ are without the shift of the longitudinal modes.", "The sums over the modes are given whether or not the crystal survives to each temperature, and leave out anharmonicity, thermal expansion and the spins' part.", "An instability between the calculated wavevectors could be missed, as could a weak one to a uniform strain.", "The Debye temperature is that of a Debye spectrum with the same mean frequency, and can lie far from the usual one, which rests on the sound waves.", "The dispersion's lines are in the reciprocal axes of the conventional cell, and run from Γ up to the wave that doubles the primitive cell. A point with * is interpolated, which is least sure for the lowest branches, and can make a real mode imaginary. At ζ = 0 the longitudinal modes have their shift for that direction.", "Wavevectors q are in the reciprocal axes of the conventional cell.", "The remaining notes are on the crystal's structure and ground state.", "In our tests on oxides, the gap in r²SCAN with a U missed measured ones by 0.5 eV on average, and was about as often too wide as too narrow.", "r²SCAN+U can choose the wrong magnetic order, or give one to a crystal that really has none."], "structure": {"cell": {"a": 5.064, "b": 8.371, "c": 8.798, "beta": 120.79}, "sites": [["Co", "2a", 0, 0, 0], ["Co", "4e", 0.0195, 0.1395, 0.6147], ["P", "4e", 0.3425, 0.6944, 0.3027], ["O", "4e", 0.1955, 0.6371, 0.7441], ["O", "4e", 0.1889, 0.5795, 0.1431], ["O", "4e", 0.2767, 0.6432, 0.4472], ["O", "4e", 0.3102, 0.1951, 0.1267]], "relaxed_in": "r²SCAN+U (U = 2.3 eV on Co)", "starting_structure": "a measured one from the Crystallography Open Database"}, "values": {"has_imaginary_modes": false, "highest_frequency_cm-1": 1159, "optical_frequencies_at_gamma_cm-1": [79, 94, 102, 111, 111, 121, 132, 147, 153, 154, 154, 159, 160, 184, 185, 188, 199, 202, 203, 206, 222, 223, 237, 241, 241, 255, 262, 270, 282, 292, 293, 302, 317, 317, 318, 334, 337, 343, 346, 437, 442, 445, 447, 478, 491, 505, 512, 550, 551, 553, 561, 589, 595, 597, 605, 608, 616, 623, 630, 947, 949, 956, 964, 986, 1004, 1006, 1020, 1023, 1032, 1040, 1046, 1062, 1064, 1076, 1113], "highest_longitudinal_frequency_at_gamma_cm-1": 1154, "frequencies_at_zone_boundary_cm-1": {"q = (1/2, 0, 0)": [44, 66, 97, 113, 115, 117, 123, 128, 137, 140, 145, 147, 150, 158, 171, 181, 184, 190, 193, 203, 207, 209, 211, 215, 219, 238, 243, 247, 260, 263, 267, 267, 270, 293, 299, 316, 323, 324, 336, 357, 364, 365, 426, 440, 458, 460, 491, 492, 494, 515, 548, 551, 561, 562, 582, 593, 599, 601, 609, 611, 620, 639, 951, 951, 953, 958, 990, 990, 1000, 1009, 1022, 1025, 1059, 1066, 1081, 1094, 1138, 1153], "q = (0, 1/2, 0)": [53, 53, 64, 64, 90, 90, 123, 123, 133, 133, 144, 144, 154, 154, 156, 156, 174, 174, 192, 192, 207, 207, 212, 212, 238, 238, 248, 248, 250, 250, 282, 282, 290, 290, 300, 300, 320, 320, 343, 343, 362, 362, 442, 442, 444, 444, 485, 485, 504, 504, 551, 551, 557, 557, 598, 598, 608, 608, 618, 618, 626, 626, 952, 952, 960, 960, 1004, 1004, 1019, 1019, 1035, 1035, 1051, 1051, 1080, 1080, 1090, 1090], "q = (0, 0, 1/2)": [56, 56, 68, 68, 95, 95, 114, 114, 133, 133, 134, 134, 146, 146, 167, 167, 173, 173, 187, 187, 198, 198, 213, 213, 241, 241, 256, 256, 270, 270, 278, 278, 296, 296, 307, 307, 319, 319, 335, 335, 348, 348, 440, 440, 446, 446, 487, 487, 502, 502, 549, 549, 558, 558, 593, 593, 604, 604, 617, 617, 635, 635, 948, 948, 962, 962, 992, 992, 1017, 1017, 1034, 1034, 1047, 1047, 1074, 1074, 1121, 1121], "q = (0, 1/2, 1/2)": [60, 60, 87, 87, 95, 95, 107, 107, 142, 142, 145, 145, 146, 146, 163, 163, 167, 167, 182, 182, 208, 208, 209, 209, 229, 229, 256, 256, 265, 265, 280, 280, 286, 286, 304, 304, 318, 318, 346, 346, 355, 355, 443, 443, 444, 444, 487, 487, 496, 496, 549, 549, 558, 558, 598, 598, 601, 601, 623, 623, 631, 631, 954, 954, 960, 960, 993, 993, 1020, 1020, 1035, 1035, 1044, 1044, 1082, 1082, 1106, 1106], "q = (1/2, 1/2, 0)": [68, 68, 99, 99, 111, 111, 120, 120, 137, 137, 142, 142, 162, 162, 169, 169, 196, 196, 206, 206, 210, 210, 212, 212, 235, 235, 242, 242, 254, 254, 273, 273, 284, 284, 296, 296, 322, 322, 345, 345, 364, 364, 434, 434, 460, 460, 490, 490, 511, 511, 550, 550, 561, 561, 588, 588, 599, 599, 607, 607, 633, 633, 952, 952, 955, 955, 987, 987, 1010, 1010, 1019, 1019, 1053, 1053, 1114, 1114, 1128, 1128], "q = (1/2, 0, 1/2)": [86, 86, 102, 102, 107, 107, 134, 134, 143, 143, 147, 147, 165, 165, 173, 173, 185, 185, 201, 201, 204, 204, 218, 218, 222, 222, 233, 233, 252, 252, 268, 268, 285, 285, 304, 304, 327, 327, 354, 354, 359, 359, 440, 440, 452, 452, 487, 487, 510, 510, 554, 554, 558, 558, 592, 592, 598, 598, 614, 614, 627, 627, 949, 949, 958, 958, 988, 988, 1012, 1012, 1019, 1019, 1059, 1059, 1090, 1090, 1146, 1146], "q = (1/2, 1/2, 1/2)": [99, 99, 100, 100, 103, 103, 119, 119, 139, 139, 157, 157, 157, 157, 178, 178, 183, 183, 202, 202, 206, 206, 218, 218, 235, 235, 238, 238, 240, 240, 274, 274, 288, 288, 299, 299, 319, 319, 352, 352, 359, 359, 441, 441, 451, 451, 495, 495, 508, 508, 554, 554, 559, 559, 586, 586, 597, 597, 620, 620, 624, 624, 949, 949, 958, 958, 989, 989, 1015, 1015, 1015, 1015, 1052, 1052, 1111, 1111, 1130, 1130]}, "dispersion_cm-1": {"(ζ, 0, 0)": {"ζ = 0": [0, 0, 0, 79, 94, 102, 111, 111, 121, 133, 147, 153, 154, 154, 159, 160, 183, 185, 188, 201, 202, 203, 206, 222, 223, 237, 241, 255, 259, 264, 270, 281, 292, 301, 302, 317, 318, 330, 334, 343, 346, 356, 437, 443, 445, 447, 478, 491, 505, 513, 551, 553, 561, 561, 589, 597, 597, 605, 608, 616, 625, 630, 947, 949, 957, 964, 986, 1004, 1006, 1023, 1032, 1035, 1040, 1062, 1064, 1076, 1113, 1148], "ζ = 1/4*": [34, 60, 96, 96, 111, 118, 124, 126, 132, 135, 144, 145, 146, 159, 162, 164, 178, 179, 183, 199, 201, 212, 216, 224, 233, 234, 240, 247, 255, 264, 265, 272, 278, 289, 303, 305, 316, 324, 353, 353, 358, 362, 434, 444, 448, 450, 485, 490, 500, 514, 549, 554, 558, 561, 586, 596, 601, 603, 608, 618, 620, 635, 948, 950, 957, 960, 987, 995, 1004, 1020, 1021, 1033, 1063, 1066, 1068, 1078, 1127, 1152], "ζ = 1/2": [44, 66, 97, 113, 115, 117, 123, 128, 137, 140, 145, 147, 150, 158, 171, 181, 184, 190, 193, 203, 207, 209, 211, 215, 219, 238, 243, 247, 260, 263, 267, 267, 270, 293, 299, 316, 323, 324, 336, 357, 364, 365, 426, 440, 458, 460, 491, 492, 494, 515, 548, 551, 561, 562, 582, 593, 599, 601, 609, 611, 620, 639, 951, 951, 953, 958, 990, 990, 1000, 1009, 1022, 1025, 1059, 1066, 1081, 1094, 1138, 1153]}, "(0, ζ, 0)": {"ζ = 0": [0, 0, 0, 79, 94, 102, 111, 111, 121, 132, 147, 153, 154, 156, 159, 160, 184, 185, 189, 199, 203, 206, 212, 222, 235, 237, 241, 241, 255, 262, 270, 281, 292, 293, 302, 317, 317, 322, 334, 337, 346, 373, 437, 442, 446, 447, 478, 491, 506, 512, 550, 551, 553, 562, 595, 597, 605, 608, 613, 616, 623, 632, 949, 954, 956, 964, 1003, 1006, 1020, 1023, 1029, 1040, 1046, 1055, 1064, 1075, 1076, 1113], "ζ = 1/4*": [28, 32, 55, 77, 93, 93, 103, 117, 127, 135, 152, 154, 154, 154, 156, 163, 173, 182, 186, 197, 204, 208, 212, 216, 234, 241, 244, 244, 254, 255, 274, 283, 291, 294, 298, 310, 320, 321, 334, 346, 349, 370, 438, 443, 445, 446, 480, 489, 504, 509, 550, 552, 553, 561, 596, 598, 606, 608, 615, 618, 623, 630, 950, 954, 956, 963, 1004, 1005, 1020, 1021, 1031, 1038, 1048, 1054, 1072, 1077, 1078, 1107], "ζ = 1/2": [53, 53, 64, 64, 90, 90, 123, 123, 133, 133, 144, 144, 154, 154, 156, 156, 174, 174, 192, 192, 207, 207, 212, 212, 238, 238, 248, 248, 250, 250, 282, 282, 290, 290, 300, 300, 320, 320, 343, 343, 362, 362, 442, 442, 444, 444, 485, 485, 504, 504, 551, 551, 557, 557, 598, 598, 608, 608, 618, 618, 626, 626, 952, 952, 960, 960, 1004, 1004, 1019, 1019, 1035, 1035, 1051, 1051, 1080, 1080, 1090, 1090]}, "(0, 0, ζ)": {"ζ = 0": [0, 0, 0, 79, 94, 102, 111, 111, 121, 132, 147, 153, 154, 154, 159, 163, 183, 185, 188, 199, 202, 203, 206, 222, 223, 237, 241, 255, 260, 270, 281, 282, 292, 302, 305, 317, 318, 318, 334, 337, 343, 346, 437, 443, 445, 447, 478, 491, 505, 512, 551, 552, 553, 561, 589, 597, 605, 606, 608, 616, 630, 638, 947, 949, 960, 964, 986, 1005, 1006, 1023, 1032, 1040, 1042, 1062, 1064, 1076, 1113, 1115], "ζ = 1/4*": [32, 35, 56, 73, 92, 95, 105, 120, 122, 135, 140, 146, 152, 156, 158, 170, 174, 180, 187, 192, 194, 209, 211, 211, 233, 240, 251, 257, 259, 271, 278, 286, 292, 301, 304, 314, 316, 321, 333, 337, 345, 348, 438, 442, 445, 447, 481, 491, 502, 508, 550, 550, 556, 560, 590, 598, 601, 608, 612, 617, 631, 637, 947, 949, 961, 963, 987, 999, 1009, 1028, 1028, 1039, 1043, 1054, 1067, 1078, 1117, 1118], "ζ = 1/2": [56, 56, 68, 68, 95, 95, 114, 114, 133, 133, 134, 134, 146, 146, 167, 167, 173, 173, 187, 187, 198, 198, 213, 213, 241, 241, 256, 256, 270, 270, 278, 278, 296, 296, 307, 307, 319, 319, 335, 335, 348, 348, 440, 440, 446, 446, 487, 487, 502, 502, 549, 549, 558, 558, 593, 593, 604, 604, 617, 617, 635, 635, 948, 948, 962, 962, 992, 992, 1017, 1017, 1034, 1034, 1047, 1047, 1074, 1074, 1121, 1121]}}, "density_of_states": {"bin_width_cm-1": 100, "percent_of_modes": [5, 20, 19, 10, 8, 10, 7, 0, 0, 8, 10, 3]}, "mean_frequency_cm-1": 463, "mean_frequency_by_element_cm-1": {"Co": 206, "P": 641, "O": 514}, "debye_temperature_of_the_mean_frequency_K": 887, "widest_gap_cm-1": 305, "branch_groups": [{"branches": 42, "range_cm-1": [0, 373], "kinetic_energy_percent": {"O": 50, "Co": 41}}, {"branches": 4, "range_cm-1": [426, 460], "kinetic_energy_percent": {"O": 86}}, {"branches": 4, "range_cm-1": [478, 515], "kinetic_energy_percent": {"O": 93}}, {"branches": 4, "range_cm-1": [547, 563], "kinetic_energy_percent": {"O": 67, "P": 30}}, {"branches": 8, "range_cm-1": [582, 642], "kinetic_energy_percent": {"O": 79, "P": 19}}, {"branches": 4, "range_cm-1": [947, 964], "kinetic_energy_percent": {"O": 87, "P": 12}}, {"branches": 12, "range_cm-1": [986, 1159], "kinetic_energy_percent": {"O": 63, "P": 37}}], "zero_point_energy_meV_per_atom": 86.0, "vibrational_free_energy_meV_per_atom": {"50 K": 86, "100 K": 85, "200 K": 76, "298 K": 62, "600 K": -15, "1000 K": -169}, "vibrational_entropy_J_per_K_mol_atoms": {"50 K": 1.1, "100 K": 4.3, "200 K": 11.3, "298 K": 17.3, "600 K": 31.0, "1000 K": 42.6}, "isochoric_heat_capacity_J_per_K_mol_atoms": {"50 K": 2.5, "100 K": 7.1, "200 K": 13.2, "298 K": 16.8, "600 K": 21.8, "1000 K": 23.7}, "isochoric_specific_heat_at_298_K_J_per_g_K": 0.597, "mean_on_site_force_constant_N_per_m": {"Co": 190, "P": 995, "O": 344}, "rms_displacement_along_one_axis_at_298_K_Å": {"Co": 0.085, "P": 0.074, "O": 0.096}, "rms_displacement_along_one_axis_at_0_K_Å": {"Co": 0.043, "P": 0.04, "O": 0.058}, "rms_displacement_by_axis_at_298_K_Å": {"Co": {"a": 0.084, "b": 0.077, "c": 0.086}, "P": {"a": 0.07, "b": 0.072, "c": 0.078}, "O": {"a": 0.098, "b": 0.089, "c": 0.099}}}, "ground_state": {"method": "r²SCAN+U", "program": "dft", "energy_above_hull_meV_per_atom": 0, "magnetic_order": "antiferromagnetic"}, "notes_on_the_results": {"notes": ["The zone's boundary is listed only where a wave doubles the cell. The softest mode there has 49% of its kinetic energy on Co, 37% on O and 14% on P, and moves the atoms mostly along c. O moves furthest.", "The forces are those of its calculated antiferromagnetic order at 0 K."]}, "run_times": {"this_property": ["r²SCAN+U single point, 186 runs (spin-polarised): from 30 s (52 atoms, 16 k-points) to 6.5 min (104 atoms, 8 k-points) on 16 vCPUs, summing to 5.0 h.", "r²SCAN+U single point, 80 runs (208 atoms, 4 k-points, spin-polarised): 1.9 to 5.9 min each on 16 vCPUs, summing to 3.6 h.", "PBEsol+U single point, 3 runs (52 atoms, spin-polarised): from 17 s (16 k-points) to 40 s (72 k-points) on 16 vCPUs (AMD EPYC), summing to 76 s.", "PBEsol+U search for the lowest filling of the orbitals (52 atoms, 6 k-points, spin-polarised, light settings): 2.5 min on 16 vCPUs (AMD EPYC).", "PBEsol+U relaxation (52 atoms, 16 k-points, spin-polarised, 6 steps): 56 s on 16 vCPUs (AMD EPYC).", "PBEsol+U single point with band energies, 2 runs (52 atoms, 72 k-points, spin-polarised): 59 s (bands at 28 k-points) and 90 s (bands at 76 k-points) on 16 vCPUs (AMD EPYC).", "PBEsol+U DFPT permittivity and Born charges with their ground state (52 atoms, 24 k-points, 32-point k-mesh for the field's response in a reduced basis, spin-polarised): 11 min on 32 vCPUs (AMD EPYC).", "phonopy, phonon spectrum and thermal properties from given force constants (26 atoms): 10 s on 4 vCPUs (AMD EPYC).", "phonopy, phonon density of states from given force constants (26 atoms): 5 s on 4 vCPUs (AMD EPYC).", "phonopy, phonon dispersion from given force constants (26 atoms): 3 s on 4 vCPUs (AMD EPYC).", "Together these used 147 vCPU-hours."]}}